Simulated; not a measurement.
{"material": "amorphous Hf₉₃Ti₇ oxide", "nominal_atomic_percent": {"Hf": 31.0, "O": 66.67, "Ti": 2.33}, "how_its_cells_were_made": "The learned potential PET-MAD-S 1.6 cooled 6 melts of about 100 atoms (starting temperature 4300 to 4500 K) at 95 to 280 K/ps, with its pressure corrected to DFT's, to 45% of their starting temperature, and then to 300 K in a few ps. VASP, in r²SCAN+rVV10 without spin, then relaxed each glass's atoms and volume at 0 K. Springs kept the hot anions from pairing. So fast a quench leaves more disorder than a real glass has, and the composition may really crystallise or unmix.", "cells": 6, "density": {"method": "The volume that VASP's r²SCAN+rVV10 gave after the learned potential's quench.", "known_error": "It was 4% from the measured density (root mean square) in 45 oxide glasses and dense films.", "g_per_cm3": 9.08}, "thermal_conductivity": {"method": "Calculated by the harmonic theory of Allen and Feldman, in r²SCAN+rVV10 without spin, by our plane-wave PAW DFT code. That relaxed each cell's atoms again at its volume, to 0.003 eV/Å, and found its force constants by perturbation theory, at 500 eV and Γ. They were interpolated to 4×4×4 wavevectors, with the long-ranged forces of the Born charges. A mode's diffusivity sums its couplings to the others by the heat flux, and we gave that sum's delta function a Gaussian's standard deviation of 1.1 to 1.2 meV, which is four spacings of the lower half of the modes. The modes have Bose–Einstein statistics, and the structure is frozen at every temperature. Anharmonicity, the long free paths of sound waves, any electrons' heat and a film's interfaces are left out.", "known_error": "It usually reads low, and it failed its check on films. For about 55 bulk oxide glasses at room temperature, it gave a median 0.8 of the measured value, and 0.65 to 1.1 for eight in ten. About a quarter of those were measured as diffusivities, which we multiplied by our own heat capacities. For 19 oxide and nitride films the median was 0.8 too, but that range was 0.5 to 1.6, and it predicted the changes between one laboratory's films no better than assuming none. In–Zn and In–Ga–Zn oxides read 0.45 to 0.75, and no oxide of Hf or Zr could be checked. Other temperatures are nearly unchecked, and the cold values can be much lower still, as Si₃N₄'s was at 100 K.", "numerical_tests": "In tests on three to fourteen oxide cells each, other k-points, a higher cutoff or HSE06 moved the value at 300 K by under 2%. Twice the atoms moved Al₂O₃'s by 2%, and SiO₂'s by −1 ± 8%. VASP's force constants, with our own sum, agreed within 3% in two cells.", "cautions": ["Some of these results are doubtful; see the notes after them."], "at_300_k_w_per_m_k": 0.85, "its_standard_error_over_the_cells": 0.01, "by_cell_at_300_k_w_per_m_k": {"1": 0.904, "2": 0.861, "3": 0.808, "4": 0.826, "5": 0.842, "6": 0.856}, "thermal_diffusivity_at_300_k_mm2_per_s": 0.334, "by_temperature_w_per_m_k": {"100 K": 0.412, "150 K": 0.57, "200 K": 0.693, "250 K": 0.784, "300 K": 0.85, "400 K": 0.933, "500 K": 0.979, "600 K": 1.01}, "notes_on_the_results": {"cautions": ["In cell 1, the Bragg reflections are near or over our limit for a glass, so there may be some crystalline order.", "In cell 1, some interpolated modes away from Γ are imaginary, and are left out."]}}, "minimum_thermal_conductivity": {"method": "Cahill and Pohl's formula, for comparison, with the speeds of sound from Voigt's averages of VASP's r²SCAN+rVV10 elastic constants. For those a learned potential proposed how the ions follow a strain.", "known_error": "For about 75 oxides and nitrides, the value at 300 K was a median 1.0 times the measured one, and 0.7 to 1.6 for eight in ten. Such cells' Young's moduli average about a fifth under the measured ones, so the speeds are probably a tenth low.", "longitudinal_and_transverse_speeds_km_per_s": [4.68, 2.38], "at_300_k_w_per_m_k": 0.89, "at_high_temperature_w_per_m_k": 0.99}, "thermodynamics": {"method": "Our harmonic sums over the same r²SCAN+rVV10 modes of our DFT code, at constant volume.", "known_error": "They weren't checked against measurements. They leave out anharmonicity, expansion, the glass transition and the configurational entropy.", "heat_capacity_j_per_g_k": {"100 K": 0.118, "150 K": 0.175, "200 K": 0.221, "250 K": 0.255, "300 K": 0.28, "400 K": 0.313, "500 K": 0.331, "600 K": 0.342}, "vibrational_entropy_at_300_k_j_per_k_and_mole_of_atoms": 20.2, "zero_point_energy_mev_per_atom": 68.2}, "vibrations": {"method": "Our sums over the same harmonic r²SCAN+rVV10 modes and Allen–Feldman diffusivities of our DFT code, with the cells pooled. A participation ratio is 1 where all atoms share a mode's energy equally.", "known_error": "They weren't checked against measurements. In four cells of various glasses, VASP's wavenumbers agreed within about 5 cm⁻¹ (root mean square). So small a cell describes the lowest band poorly, and overstates a localised mode's participation ratio.", "columns": ["per cent of the modes", "their mean diffusivity in mm²/s", "per cent of the conductivity at 300 K", "their mean participation ratio at Γ", "per cent of the infrared intensity at Γ, by the Born charges of every cell"], "by_wavenumber_per_cm": {"0 to 50": [2.0, 0.748, 5.9, 0.15, 0.2], "50 to 100": [8.0, 0.469, 14.7, 0.24, 0.7], "100 to 150": [10.1, 0.387, 15.1, 0.26, 1.4], "150 to 200": [9.1, 0.331, 11.3, 0.32, 3.3], "200 to 250": [7.7, 0.238, 6.7, 0.34, 6.1], "250 to 300": [6.9, 0.265, 6.3, 0.35, 11.7], "300 to 350": [6.7, 0.294, 6.4, 0.34, 13.1], "350 to 400": [6.5, 0.306, 6.1, 0.34, 14.4], "400 to 450": [6.9, 0.314, 6.2, 0.34, 12.3], "450 to 500": [7.2, 0.312, 5.9, 0.33, 10.1], "500 to 550": [6.5, 0.295, 4.6, 0.32, 8.2], "550 to 600": [5.8, 0.284, 3.6, 0.28, 6.0], "600 to 650": [4.3, 0.297, 2.5, 0.28, 4.4], "650 to 700": [3.3, 0.323, 1.9, 0.28, 2.2], "700 to 750": [3.4, 0.3, 1.6, 0.25, 2.3], "750 to 800": [3.0, 0.191, 0.8, 0.17, 1.4], "800 to 850": [1.6, 0.106, 0.2, 0.09, 1.2], "850 to 900": [0.7, 0.08, 0.1, 0.04, 1.0], "900 to 950": [0.1, 0.048, 0.0, 0.03, 0.2]}}, "dielectric_response": {"method": "Perturbation theory in r²SCAN+rVV10 by our DFT code, on a shifted 2×2×2 mesh, with the ions' part from the harmonic modes at Γ. One soft mode can dominate that part in a cell, so these are medians over every cell.", "known_error": "These weren't themselves checked against measurements. In 356 oxide cells both constants were a median 2% above those of a method in VASP, whose static constant erred by about 25% against measured oxides. That one was 1.6 to 1.8 times too high for five of nine films with much La or Zr, and only 0.4 to 0.6 of the four highest measured constants, those of Nb₂O₅, SrTa₂O₆, LaLuO₃ and a bismuth borate.", "electronic_dielectric_constant": 4.43, "static_dielectric_constant": 19.9, "mean_born_charges_e": {"Hf": 5.04, "O": -2.5, "Ti": 4.57}}, "notes_on_the_results": {"remarks": ["1 of the 6 melts showed Bragg peaks at first, and ended amorphous only when cooled again, faster."]}, "run_times": ["r²SCAN+rVV10 relaxation, perturbation theory with a field and Allen–Feldman sums in our DFT code, 6 runs (99 to 102 atoms): 672 to 1,043 s each on 16 vCPUs (AMD EPYC)."]}